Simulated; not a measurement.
{"subject": "A step of wet etching: the Si–C bond of Si(OH)F₂–CH₃, attacked in water by H₂O₂ with F⁻, as an oxidant, with 3 further water molecules", "context": "The cluster is a free molecule that stands for one site of a low-k organosilicate, with no lattice to hold it. The etchant is met in buffered HF with H₂O₂. Clusters and etchants are crossed systematically, so this needn't be a workable etch, and one step's rate isn't a film's etch rate.", "cluster_smiles": "O[Si:1](F)(F)[CH3:2]", "etchant_smiles": "[OH:3][OH:4].[F-]", "numbered_atoms": "1 is the centre, 2 leaves it, and 3 or an atom like it attacks, and parts from 4. Protons on N, O, S and halogens are free to move, so the names are of the starting forms.", "total_charge": -1, "method": {"search": "A learned potential (OrbMol-v2), with a correction for the solvent that we fitted to DFT, searched at random for the complexes, intermediates and saddles, with protons passing directly or by way of the other molecules. It kept only paths on which the named etchant breaks the named bond, though a water may bind the centre too, and which leave the cluster's other bonds whole. So an attack by another of the molecules, on another bond or on a capping group may be faster. Most of that search ran on a quicker network that we taught to copy the potential, which then refined the lowest. All structures are closed shells, so no path by way of radicals, or of the solid's own electrons and holes, was searched.", "structures_and_vibrations": "B3LYP-D4 in PySCF, in a C-PCM continuum of water with SMD's radii (but at least 2 Å for metals), then converged the lowest candidates, followed each saddle downhill to both its ends by relaxations in short steps, and gave the vibrations, by differences of its forces. Its basis is def2-SVP on H to F, and def2-TZVP on heavier atoms without the main groups' f functions, with diffuse functions on N, chalcogens and halogens. Every structure, vibration and energy here is from DFT or beyond. ", "energies": "Final energies are single points by PySCF, in the def2-TZVPD basis with density fitting, in SMD's continuum of water at 25 °C, with SMD18's radii for Br and I and at least 2 Å for each metal. Elements past Kr have def2's scalar-relativistic core potentials, and there is no other relativity, no spin–orbit coupling and no counterpoise correction. The second continuum is C-PCM, with 1.2 times the van der Waals radii (1.32 Å for H, and at least 2.4 Å for metals) and no surface tensions. The values in a vacuum are on the same structures. There most ions with two or more negative charges don't bind their last electrons, which only the basis holds in. CCSD(T) is a composite estimate of its basis limit in a vacuum, with ωB97M-V's solvation energy added: Hartree–Fock in quadruple zeta, MP2's correlation extrapolated from triple and quadruple zeta (both by PySCF), and Psi4's DLPNO-CCSD(T) less its local MP2 in triple zeta, with its normal cut-offs, but for a tight one on pairs and looser ones on triples. The bases are jun-cc-pV(n+d)Z for H, B to F and Al to Cl, cc-pwCVnZ for the d block, and aug-cc-pwCVnZ less its highest diffuse shell for the heavier p block, with core potentials from Cu on. The d block's outer cores and the heavier p block's d shells are correlated, and other cores are frozen. On 14 small reactions of ours, the local approximation was 0.014 eV (0.6% of their mean size) from canonical CCSD(T) on average, and at most 0.04 eV (3%), and bound every complex a little too weakly.", "charges_and_bond_orders": "Charges, Wiberg's bond orders (both in intrinsic atomic orbitals) and frontier levels are ωB97M-V's in SMD. Atoms are numbered by their lines in that point's own structure, and angles are in degrees.", "free_energies": "A free energy adds to each method's energy the zero-point and thermal terms of a rigid rotor and harmonic oscillator, with Grimme's free-rotor entropy for soft modes, at 1 mol/L. Each state is the lowest arrangement that was found for it, with no symmetry number or entropy of conformers, so values are for one bond. Changes of conformer and of hydrogen bonds, the moves of protons away from an intermediate's centre or within the reactants' and products' complexes, and a metal's uptake of water are all taken to be fast.", "barriers_and_rates": "The barrier is the largest rise in free energy along the path, from the separate reactants, their complex, or any intermediate that is reached before that rise's top. B3LYP-D4, with estimated thermal terms, judges which minima off the path are so reached. But where such a minimum seemed deep enough to raise the barrier, and its way in lay within about 30 kJ/mol of that top, ωB97M-V at 25 °C settles it for all methods. Every method's barrier is along the path that is lowest by ωB97M-V, which needn't be its own lowest. Rates are Eyring's, with no tunnelling or recrossing. The continuum is that of pure water at 25 °C at every temperature, which is a rough stand-in for a hot or concentrated bath, and its own entropy is counted in the energy. Bringing molecules together costs a gas's entropy here, so a barrier from the separate reactants probably grows too fast with temperature, by roughly 15 kJ/mol in 100 K, and these rates give no reliable activation energy."}, "known_errors": "These calculations missed their check against measurements, in every method. On 31 measured rates of molecules in water, ωB97M-V's barriers are 13 kJ/mol (17%) off on average, which is over a hundredfold in rate. It orders 49 of 53 clearly different pairs of molecules' rates rightly, but its differences are about as far off as the measured ones are large. Against 19 etch rates of Si, Ge and their compounds, each taken as one site's barrier, it's 27 kJ/mol (30%) off, and orders only 16 of 21 clear pairs rightly, so it doesn't predict selectivities. Its 22 activation energies are 30 kJ/mol (51%) too low on average. No molecule tested an oxidation, fluoride's attack on Si, or any bond of Si or Ge but Si–O, and nothing tested HfO₂, ZrO₂, a low-k film or any III–V compound but AlN. In our oxidations by peroxides, ωB97M-V is on average 14 kJ/mol (about 12% of the barrier) above CCSD(T) at 100 highest saddles whose O–O is over 1.7 Å, by up to 49, but on average level with it at 292 shorter ones. So a barrier with a long O–O is probably too high, and its choice between two mechanisms with unlike O–O lengths is unreliable. The products' complex is the lowest oxidised form that was found, which may lie further steps beyond the last saddle. In our own tests, three new searches in place of the one, with an earlier and less thorough way of following them up, moved 102 barriers by 4 kJ/mol (6%) on average, 13 of them by over 10, and by at most 26. Converging and vibrating the structures again in a triple-zeta basis on every atom moved 21 smaller cases' barriers by 1.2 kJ/mol (1.4%) on average, and by at most 4. The forces leave out the grid's response. Adding it, on a finer grid, moved 34 structures' free energies by 0.3 kJ/mol on average (0.4% of a typical barrier), and by at most 3.", "separate_reactants": {"about": "The zero of every level is the cluster alone at 1 mol/L, and the etchant together with its waters at 1 mol/L, each in the continuum. That leaves out the coming together of F⁻ and H₂O₂ from a dilute bath, whose free energy is −6 kJ/mol by ωB97M-V at 1 mol/L, from three waters round each. The etchant's waters are arranged as in a further search, for forms with fewer hydrogen bonds, whose softer vibrations lower the free energy. ", "cluster": {"centre": "Si2", "centre's_charge": 1.98, "centre's_neighbours": [{"atoms": "Si2–C1", "group": "CH₃, which leaves", "length_ang": 1.822, "bond_order": 0.84, "charge": -0.96}, {"atoms": "Si2–O3", "group": "OH", "length_ang": 1.622, "bond_order": 0.8, "charge": -0.91, "hydrogen_bonds_accepted": 0, "angle_from_the_leaving_atom": 112}, {"atoms": "Si2–F4", "group": "F", "length_ang": 1.613, "bond_order": 0.63, "charge": -0.59, "hydrogen_bonds_accepted": 0, "angle_from_the_leaving_atom": 112}, {"atoms": "Si2–F5", "group": "F", "length_ang": 1.613, "bond_order": 0.63, "charge": -0.59, "hydrogen_bonds_accepted": 0, "angle_from_the_leaving_atom": 112}], "highest_filled_eV": -12.235, "lowest_empty_eV": 0.772}, "etchant_with_its_waters": {"molecules": "H₂O₂ + F⁻ + 3 H₂O", "highest_filled_eV": -10.671, "imaginary_modes_counted_as_real_per_cm": ["10i"]}}, "mechanism": "oxidation in several steps", "lowest_path_found": [{"point": "the reactants' complex", "molecules": "SiCH₄OF₂ + H₂O₂ + F⁻ + 3 H₂O", "free_energy_at_25_C_kJ_per_mol": {"ωB97M-V": 26.8, "PBE0-D3(BJ)": 21.2, "r²SCAN-D4": 17.0, "LC-ωPBE-D3(BJ)": 30.4, "CCSD(T)": 29.9, "ωB97M-V in C-PCM": 20.4}, "energy_without_thermal_terms_by_ωB97M-V_kJ_per_mol": -50.6, "centre": "Si2", "centre's_charge": 1.94, "centre's_neighbours": [{"atoms": "Si2–C5", "group": "CH₃, which leaves", "length_ang": 1.827, "bond_order": 0.83, "charge": -0.95}, {"atoms": "Si2–O1", "group": "OH", "length_ang": 1.607, "bond_order": 0.84, "charge": -0.94, "hydrogen_bonds_accepted": 1, "angle_from_the_leaving_atom": 113}, {"atoms": "Si2–F3", "group": "F", "length_ang": 1.618, "bond_order": 0.62, "charge": -0.59, "hydrogen_bonds_accepted": 0, "angle_from_the_leaving_atom": 110}, {"atoms": "Si2–F4", "group": "F", "length_ang": 1.618, "bond_order": 0.62, "charge": -0.59, "hydrogen_bonds_accepted": 0, "angle_from_the_leaving_atom": 111}], "imaginary_modes_counted_as_real_per_cm": ["48i"]}, {"point": "saddle 1", "what": "Between the two ends of its descents, Si2–O6 forms and H23 moves from O6 to F8.", "unstable_mode_per_cm": "62i", "that_mode_mostly_changes": ["Si2–O6", "F8–H23"], "free_energy_at_25_C_kJ_per_mol": {"ωB97M-V": 53.7, "PBE0-D3(BJ)": 53.0, "r²SCAN-D4": 44.3, "LC-ωPBE-D3(BJ)": 58.9, "CCSD(T)": 59.5, "ωB97M-V in C-PCM": 42.5}, "energy_without_thermal_terms_by_ωB97M-V_kJ_per_mol": -18.1, "centre": "Si2", "centre's_charge": 1.88, "centre's_neighbours": [{"atoms": "Si2–C5", "group": "CH₃, which leaves", "length_ang": 1.856, "bond_order": 0.79, "charge": -0.94}, {"atoms": "Si2–O1", "group": "OH", "length_ang": 1.646, "bond_order": 0.75, "charge": -0.89, "hydrogen_bonds_accepted": 1, "angle_from_the_leaving_atom": 124}, {"atoms": "Si2–F3", "group": "F", "length_ang": 1.634, "bond_order": 0.6, "charge": -0.6, "hydrogen_bonds_accepted": 0, "angle_from_the_leaving_atom": 119}, {"atoms": "Si2–F4", "group": "F", "length_ang": 1.677, "bond_order": 0.53, "charge": -0.64, "hydrogen_bonds_accepted": 0, "angle_from_the_leaving_atom": 97}, {"atoms": "Si2–O6", "group": "OH(O)", "length_ang": 2.081, "bond_order": 0.3, "charge": -0.43, "hydrogen_bonds_accepted": 0, "angle_from_the_leaving_atom": 84}], "other_changing_bonds": [{"atoms": "O6–H23", "length_ang": 1.108, "bond_order": 0.53}, {"atoms": "F8–H23", "length_ang": 1.264, "bond_order": 0.3}], "other_imaginary_modes_counted_as_real_per_cm": ["38i"]}, {"point": "intermediate 1", "what": "an adduct", "molecules": "SiCH₅O₃F₂⁻ + HF + 3 H₂O", "free_energy_at_25_C_kJ_per_mol": {"ωB97M-V": 47.4, "PBE0-D3(BJ)": 47.3, "r²SCAN-D4": 38.2, "LC-ωPBE-D3(BJ)": 53.3, "CCSD(T)": 50.9, "ωB97M-V in C-PCM": 36.2}, "energy_without_thermal_terms_by_ωB97M-V_kJ_per_mol": -21.6, "centre": "Si2", "centre's_charge": 1.87, "centre's_neighbours": [{"atoms": "Si2–C5", "group": "CH₃, which leaves", "length_ang": 1.867, "bond_order": 0.77, "charge": -0.93}, {"atoms": "Si2–O1", "group": "OH", "length_ang": 1.663, "bond_order": 0.73, "charge": -0.89, "hydrogen_bonds_accepted": 1, "angle_from_the_leaving_atom": 124}, {"atoms": "Si2–F3", "group": "F", "length_ang": 1.647, "bond_order": 0.59, "charge": -0.61, "hydrogen_bonds_accepted": 0, "angle_from_the_leaving_atom": 120}, {"atoms": "Si2–F4", "group": "F", "length_ang": 1.705, "bond_order": 0.5, "charge": -0.66, "hydrogen_bonds_accepted": 0, "angle_from_the_leaving_atom": 93}, {"atoms": "Si2–O6", "group": "O(O)", "length_ang": 1.909, "bond_order": 0.41, "charge": -0.47, "hydrogen_bonds_accepted": 1, "angle_from_the_leaving_atom": 87}], "imaginary_modes_counted_as_real_per_cm": ["5i"]}, {"point": "saddle 2", "what": "Between the two ends of its descents, C5–O6 forms, Si2–C5 breaks, O6–O7 breaks and H22 moves from F8 to O7.", "unstable_mode_per_cm": "632i", "that_mode_mostly_changes": ["F8–H22", "O7–H22", "O6–O7", "C5–O6"], "free_energy_at_25_C_kJ_per_mol": {"ωB97M-V": 146.3, "PBE0-D3(BJ)": 126.3, "r²SCAN-D4": 81.4, "LC-ωPBE-D3(BJ)": 172.3, "CCSD(T)": 139.1, "ωB97M-V in C-PCM": 138.9}, "energy_without_thermal_terms_by_ωB97M-V_kJ_per_mol": 69.2, "centre": "Si2", "centre's_charge": 1.91, "centre's_neighbours": [{"atoms": "Si2–C5", "group": "CH₃, which leaves", "length_ang": 2.021, "bond_order": 0.52, "charge": -0.81}, {"atoms": "Si2–O1", "group": "OH", "length_ang": 1.649, "bond_order": 0.73, "charge": -0.92, "hydrogen_bonds_accepted": 1, "angle_from_the_leaving_atom": 100}, {"atoms": "Si2–F3", "group": "F", "length_ang": 1.646, "bond_order": 0.58, "charge": -0.61, "hydrogen_bonds_accepted": 0, "angle_from_the_leaving_atom": 90}, {"atoms": "Si2–F4", "group": "F", "length_ang": 1.687, "bond_order": 0.53, "charge": -0.61, "hydrogen_bonds_accepted": 0, "angle_from_the_leaving_atom": 163}, {"atoms": "Si2–O6", "group": "O(O)", "length_ang": 1.686, "bond_order": 0.64, "charge": -0.52, "hydrogen_bonds_accepted": 0, "angle_from_the_leaving_atom": 73}], "other_changing_bonds": [{"atoms": "C5–O6", "length_ang": 2.225, "bond_order": 0.25}, {"atoms": "O6–O7", "length_ang": 1.721, "bond_order": 0.66}, {"atoms": "O7–H22", "length_ang": 1.139, "bond_order": 0.49}, {"atoms": "F8–H22", "length_ang": 1.22, "bond_order": 0.34}]}, {"point": "the products' complex", "molecules": "SiCH₄O₂F₃⁻ + 4 H₂O", "free_energy_at_25_C_kJ_per_mol": {"ωB97M-V": -319.6, "PBE0-D3(BJ)": -310.2, "r²SCAN-D4": -320.4, "LC-ωPBE-D3(BJ)": -310.1, "CCSD(T)": -327.1, "ωB97M-V in C-PCM": -330.6}, "energy_without_thermal_terms_by_ωB97M-V_kJ_per_mol": -411.8, "centre": "Si2", "centre's_charge": 1.99, "centre's_neighbours": [{"atoms": "Si2–C5", "group": "CH₃(O), which leaves", "length_ang": 2.782, "bond_order": 0, "charge": -0.21}, {"atoms": "Si2–O1", "group": "OH", "length_ang": 1.669, "bond_order": 0.7, "charge": -0.91, "hydrogen_bonds_accepted": 1}, {"atoms": "Si2–F3", "group": "F", "length_ang": 1.649, "bond_order": 0.58, "charge": -0.61, "hydrogen_bonds_accepted": 0}, {"atoms": "Si2–F4", "group": "F", "length_ang": 1.706, "bond_order": 0.5, "charge": -0.66, "hydrogen_bonds_accepted": 0}, {"atoms": "Si2–O6", "group": "O(C)", "length_ang": 1.676, "bond_order": 0.66, "charge": -0.74, "hydrogen_bonds_accepted": 1}, {"atoms": "Si2–F8", "group": "F", "length_ang": 1.7, "bond_order": 0.51, "charge": -0.65, "hydrogen_bonds_accepted": 0}]}], "barrier": {"at_25_C_kJ_per_mol": {"ωB97M-V": 146.3, "PBE0-D3(BJ)": 126.3, "r²SCAN-D4": 81.4, "LC-ωPBE-D3(BJ)": 172.3, "CCSD(T)": 139.1, "ωB97M-V in C-PCM": 138.9}, "range_over_the_methods_kJ_per_mol": 90.9, "that_range_as_percent_of_ωB97M-V's_barrier": 62, "by_ωB97M-V_it_runs": "from the separate reactants to saddle 2", "its_parts_by_ωB97M-V_kJ_per_mol": {"energy_in_a_vacuum": 23.9, "the_continuum": 45.2, "zero_point_energy": 8.0, "thermal_enthalpy": -9.0, "minus_T_times_entropy": 78.2}, "the_same_rise_by_the_structures'_B3LYP-D4_kJ_per_mol": 123.3}, "rates": [{"celsius": 25, "barrier_by_ωB97M-V_kJ_per_mol": 146.3, "log10_of_the_rate_per_second_with_1_mol_per_L_of_etchant_with_its_parts_together": {"ωB97M-V": -12.8, "PBE0-D3(BJ)": -9.3, "r²SCAN-D4": -1.5, "LC-ωPBE-D3(BJ)": -17.4, "CCSD(T)": -11.6, "ωB97M-V in C-PCM": -11.5}}, {"celsius": 80, "barrier_by_ωB97M-V_kJ_per_mol": 160.0, "log10_of_the_rate_per_second_with_1_mol_per_L_of_etchant_with_its_parts_together": {"ωB97M-V": -10.8, "PBE0-D3(BJ)": -7.8, "r²SCAN-D4": -1.2, "LC-ωPBE-D3(BJ)": -14.6, "CCSD(T)": -9.7, "ωB97M-V in C-PCM": -9.7}}], "other_minima": [{"point": "intermediate 2", "what": "an adduct", "molecules": "SiCH₄OF₃⁻ + H₂O₂ + 3 H₂O", "free_energy_at_25_C_kJ_per_mol": {"ωB97M-V": 19.4, "PBE0-D3(BJ)": 23.3, "r²SCAN-D4": 15.4, "LC-ωPBE-D3(BJ)": 27.8, "CCSD(T)": 23.2, "ωB97M-V in C-PCM": 12.9}, "energy_without_thermal_terms_by_ωB97M-V_kJ_per_mol": -65.8, "centre": "Si2", "centre's_charge": 1.9, "centre's_neighbours": [{"atoms": "Si2–C5", "group": "CH₃, which leaves", "length_ang": 1.869, "bond_order": 0.77, "charge": -0.94}, {"atoms": "Si2–O1", "group": "OH", "length_ang": 1.681, "bond_order": 0.69, "charge": -0.88, "hydrogen_bonds_accepted": 1, "angle_from_the_leaving_atom": 124}, {"atoms": "Si2–F3", "group": "F", "length_ang": 1.728, "bond_order": 0.49, "charge": -0.67, "hydrogen_bonds_accepted": 0, "angle_from_the_leaving_atom": 94}, {"atoms": "Si2–F4", "group": "F", "length_ang": 1.654, "bond_order": 0.59, "charge": -0.61, "hydrogen_bonds_accepted": 0, "angle_from_the_leaving_atom": 119}, {"atoms": "Si2–F8", "group": "F", "length_ang": 1.765, "bond_order": 0.44, "charge": -0.64, "hydrogen_bonds_accepted": 1, "angle_from_the_leaving_atom": 91}]}], "net_reaction": {"about": "That bond's reaction with the neutral reagent, between separate molecules in the continuum with no explicit water, each at 1 mol/L but for water, which is pure. The path's own products may differ from these, as by taking up water. Against eight measured equilibria, ωB97M-V's net reactions are 28 kJ/mol (109%) too favourable for the four in which HF replaces a borate's OH, and 6 (47%) off on average for the rest.", "smiles": "C[Si](O)(F)F + OO >> CO[Si](O)(F)F + O", "free_energy_at_25_C_kJ_per_mol": {"ωB97M-V": -315.1, "PBE0-D3(BJ)": -308.8, "r²SCAN-D4": -312.2, "LC-ωPBE-D3(BJ)": -313.8, "CCSD(T)": -326.3, "ωB97M-V in C-PCM": -317.6}, "energy_without_thermal_terms_by_ωB97M-V_kJ_per_mol": -331.2}, "other_saddles_or_held_points": {"about": "These are the structures' own B3LYP-D4 energies, with no thermal terms, above the reactants' complex. None is on the paths above.", "list": [{"between": ["the reactants' complex", "intermediate 2"], "is_a_saddle": true, "energy_kJ_per_mol": 27.8, "changing_bonds_ang": ["Si–F 2.33"]}, {"between": ["intermediate 2", "an adduct"], "is_a_saddle": true, "energy_kJ_per_mol": 91.9, "changing_bonds_ang": ["O–H 1.36", "Si–O 2.01", "O–H 1.31", "O–H 1.10", "O–H 1.13"]}, {"between": ["the products' complex", "an adduct"], "is_a_saddle": true, "energy_kJ_per_mol": 126.7, "changing_bonds_ang": ["Si–C 2.09", "C–O 2.13", "O–O 1.86"]}]}, "starts_in_the_search": 7413, "series": ["Si–CH₃, with OH or F on the centre, in which what changes is the number of F groups on the centre", "Si(OH)F₂–CH₃ with each etchant"], "structures_ang": {"the separate cluster": ["C -0.295 -0.477 1.139", "Si 0.006 0.411 -0.424", "O 0.866 -0.481 -1.469", "F 0.760 1.815 -0.174", "F -1.375 0.869 -1.122", "H -0.881 0.151 1.828", "H 0.661 -0.735 1.622", "H -0.852 -1.408 0.948", "H 1.111 -0.146 -2.347"], "the reactants' complex": ["O 0.713 0.035 -1.531", "Si -0.609 -0.870 -1.667", "F -1.628 -0.540 -0.454", "F -0.241 -2.422 -1.393", "C -1.459 -0.680 -3.273", "O 0.280 2.085 1.903", "O 1.659 1.750 2.163", "F 2.155 -0.109 0.456", "O 0.871 -1.908 1.866", "O -0.945 -0.112 2.802", "O 0.068 2.753 -0.807", "H 1.402 -1.283 1.304", "H -1.755 0.370 -3.423", "H -2.363 -1.308 -3.310", "H -0.791 -0.975 -4.097", "H -0.219 1.293 2.263", "H 1.335 -0.028 -0.708", "H 0.106 2.542 0.152", "H 0.513 -2.565 1.251", "H -0.330 -0.830 2.496", "H -0.935 -0.163 3.769", "H 0.309 1.905 -1.227", "H 1.865 1.056 1.465"], "saddle 1": ["O 0.404 -1.180 -0.258", "Si 0.970 -0.707 1.214", "F 2.572 -0.391 1.266", "F 1.179 -2.278 1.761", "C -0.110 -0.138 2.613", "O 0.875 1.281 0.604", "O 1.659 1.717 -0.522", "F -1.117 2.563 0.507", "O -2.306 1.944 -1.709", "O -0.063 0.585 -2.259", "O 0.287 -3.779 -1.170", "H 0.191 -0.537 -0.976", "H 0.526 0.026 3.499", "H -0.824 -0.937 2.864", "H -0.669 0.786 2.419", "H -0.942 1.048 -2.187", "H 1.129 1.384 -1.295", "H -1.925 2.205 -0.823", "H -3.058 1.368 -1.506", "H 0.877 -4.298 -0.604", "H 0.058 0.333 -3.187", "H 0.345 -2.862 -0.811", "H -0.062 1.869 0.561"], "intermediate 1": ["O 0.408 -1.218 -0.258", "Si 0.955 -0.619 1.194", "F 2.578 -0.351 1.289", "F 1.181 -2.202 1.784", "C -0.157 -0.131 2.612", "O 0.813 1.184 0.581", "O 1.618 1.564 -0.557", "F -1.066 2.619 0.537", "O -2.389 1.995 -1.725", "O -0.187 0.534 -2.287", "O 0.803 -3.769 -1.173", "H 0.145 -0.603 -0.979", "H 0.433 -0.156 3.544", "H -0.957 -0.882 2.718", "H -0.618 0.862 2.529", "H -1.044 1.029 -2.207", "H 1.050 1.283 -1.321", "H -2.010 2.263 -0.856", "H -3.163 1.453 -1.507", "H 1.224 -4.264 -0.455", "H -0.064 0.320 -3.224", "H 0.672 -2.862 -0.806", "H -0.223 1.951 0.567"], "saddle 2": ["O 1.505 -0.704 -0.444", "Si 0.393 -1.689 0.273", "F 1.060 -3.081 0.842", "F -0.045 -2.467 -1.158", "C 0.378 -0.914 2.139", "O -1.170 -1.124 0.555", "O -2.318 -1.212 -0.725", "F -1.965 0.950 -1.597", "O -0.738 2.428 0.273", "O 1.891 1.746 0.579", "O 0.469 0.513 -2.802", "H 1.727 0.148 0.018", "H 1.470 -0.976 2.297", "H 0.057 0.127 2.243", "H -0.134 -1.559 2.862", "H -0.422 0.714 -2.447", "H -1.845 -1.840 -1.310", "H -0.879 3.353 0.022", "H -1.198 1.899 -0.423", "H 2.074 1.768 1.530", "H 0.948 2.038 0.491", "H -2.166 -0.173 -1.164", "H 0.909 0.054 -2.056"], "the products' complex": ["O -0.877 -1.593 -0.372", "Si 0.647 -1.706 0.300", "F 1.445 -3.149 0.293", "F 1.393 -1.334 -1.189", "C 1.353 0.084 2.309", "O 1.414 -0.369 0.959", "O -1.253 -0.394 -2.833", "F -0.058 -2.146 1.782", "O -2.307 0.470 0.747", "O 1.539 1.813 -0.667", "O -1.145 1.918 -1.362", "H -0.910 -1.276 -1.305", "H 0.323 0.341 2.600", "H 1.979 0.984 2.387", "H 1.738 -0.678 3.003", "H 1.548 1.003 -0.096", "H -1.602 1.516 -0.589", "H -0.504 -0.424 -3.447", "H -3.260 0.321 0.660", "H 1.814 2.535 -0.082", "H -1.885 -0.356 0.407", "H -0.193 1.941 -1.101", "H -1.198 0.499 -2.404"], "intermediate 2": ["O -1.375 0.740 -0.329", "Si -0.080 1.756 0.009", "F -0.688 2.041 1.602", "F -0.277 3.366 -0.314", "C 1.587 1.149 0.599", "O -1.257 -1.495 -1.744", "O -0.096 -2.140 -1.183", "F 0.405 1.566 -1.677", "O -2.630 -0.580 1.749", "O 1.683 -0.643 -2.499", "O -0.240 -1.942 1.577", "H -1.898 0.461 0.459", "H 1.728 1.265 1.682", "H 2.401 1.676 0.076", "H 1.692 0.080 0.352", "H -1.301 -0.632 -1.232", "H -1.794 -1.106 1.798", "H 0.463 -1.340 1.865", "H -2.701 -0.138 2.609", "H 1.287 0.217 -2.227", "H 2.576 -0.641 -2.123", "H -0.139 -1.990 0.597", "H 0.656 -1.670 -1.647"]}, "run_times": ["search by a learned potential (OrbMol-v2) plus a model of solvation, 2 runs (14 to 23 atoms): 355 to 1,135 s each on 16 vCPUs (AMD EPYC).", "convergence of saddles, with the descents to their ends, by B3LYP-D4 in C-PCM water, in PySCF, 6 runs (23 atoms): 400 to 727 s each on 8 vCPUs (AMD EPYC, Intel Xeon).", "relaxation of the lowest candidates by B3LYP-D4 in C-PCM water, in PySCF, 4 runs (23 atoms): 305 to 360 s each on 8 vCPUs (AMD EPYC, Intel Xeon).", "vibrations by B3LYP-D4 in C-PCM water, in PySCF, 6 runs (23 atoms): 379 to 693 s each on 16 vCPUs (AMD EPYC).", "def2-TZVPD single points in PySCF, in four functionals in SMD water, and in ωB97M-V also in C-PCM and a vacuum, 12 runs (3 to 23 atoms): 18 to 973 s each on 4 vCPUs (AMD EPYC, Intel Xeon).", "search by a learned potential (OrbMol-v2) plus a model of solvation, 4 runs (3 to 10 atoms): 10 to 208 s each on 4 vCPUs (AMD EPYC, Intel Xeon).", "relaxation of the lowest candidates by B3LYP-D4 in C-PCM water, in PySCF, 5 runs (3 to 14 atoms): 17 to 152 s each on 4 vCPUs (AMD EPYC, Intel Xeon).", "vibrations by B3LYP-D4 in C-PCM water, in PySCF, 5 runs (3 to 14 atoms): 7 to 247 s each on 4 vCPUs (AMD EPYC, Intel Xeon)."]}